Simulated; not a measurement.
{"formula": "Ba3SrMg2Te2O12", "space_group": "R3m", "property": "piezoelectric response", "method": {"name": "r²SCAN, from the Berry phases and stresses of strained cells, the Born charges and the vibrations at Γ, at 0 K", "program": "dft", "known_error": "In our tests of r²SCAN on three crystals like wurtzite, d₃₃ was 2 to 20% from the measured one, and a soft crystal's coefficients, or those whose electrons' and atoms' parts largely cancel, can be much further off."}, "notes": ["The coefficients are the independent ones of one domain, in Voigt's notation, with x along a and y in the plane of a and b. e is for a held strain, and d for a free crystal. Both change sign in the inverted crystal.", "The values leave out spin–orbit coupling.", "The remaining notes are on the crystal's structure and ground state.", "The gap in r²SCAN is typically 20 to 30% too narrow, by our tests."], "structure": {"cell": {"a": 5.719, "c": 27.992}, "sites": [["Ba", "3a", 0, 0, 0], ["Ba", "3a", 0, 0, 0.2495], ["Ba", "3a", 0, 0, 0.4992], ["Sr", "3a", 0, 0, 0.7498], ["Mg", "3a", 0, 0, 0.1242], ["Mg", "3a", 0, 0, 0.6251], ["Te", "3a", 0, 0, 0.3753], ["Te", "3a", 0, 0, 0.8739], ["O", "9b", 0.1579, 0.8421, 0.8335], ["O", "9b", 0.1608, 0.8392, 0.336], ["O", "9b", 0.1739, 0.8261, 0.0815], ["O", "9b", 0.1741, 0.8259, 0.5807]], "relaxed_in": "r²SCAN", "starting_structure": "a calculated one from the Materials Project"}, "values": {"largest_longitudinal_e_C_per_m2": 0.19, "largest_longitudinal_d_pC_per_N": 0.9, "largest_shear_d_pC_per_N": 1.6, "size_of_hydrostatic_d_pC_per_N": 0.2, "largest_longitudinal_g_mV_m_per_N": 6.4, "largest_thickness_coupling_k2_percent": 0.1, "largest_shear_thickness_coupling_k2_percent": 0.2, "largest_clamped_film_e31f_C_per_m2": 0.16, "largest_harvesting_figure_GPa": 0.19, "e_C_per_m2": {"e15": 0.08, "e22": 0.14, "e31": 0.09, "e33": -0.12}, "d_pC_per_N": {"d15": 0.8, "d22": 0.7, "d31": 0.4, "d33": -0.6}, "elastic_constants_GPa": {"C11": 251, "C12": 74.2, "C13": 60.6, "C33": 264, "C44": 74.1, "C14": -18.8}}, "ground_state": {"method": "r²SCAN", "program": "dft", "energy_above_hull_meV_per_atom": 5, "magnetic_order": "none"}, "notes_on_the_results": {"notes": ["The longitudinal e is largest in size along (x, y, z) = (0.00, 0.94, 0.34), at +0.19 C/m². Of that, 0.00 comes from the electrons with the atoms held, and +0.19 from the atoms' shifts, to which the vibration at 146 cm⁻¹ (56% Ba, 22% Te and 20% O, by kinetic energy) gives +0.14.", "A plate's most nearly longitudinal thickness vibration has a coupling k² of up to 0.1%, with the plate's normal along (x, y, z) = (0.00, 0.94, 0.34). Along it, the static permittivity with the cell held is 15.8, and the stiffness against stretching is 263 GPa. A shear thickness vibration's k² is up to 0.2%, with the normal along a. Its motion is along (x, y, z) = (0.00, 0.82, −0.57), with an e of 0.16 C/m² in size and a stiffness at zero field of 101 GPa. The static permittivity along that normal is 15.9.", "In a film that its substrate holds in the plane, the transverse coefficient e₃₁,f, which is the charge on its faces for a stretch in the plane, is up to 0.16 C/m² in size, with the film's normal along (x, y, z) = (0.00, −0.86, 0.51). With that normal, e₃₁,f is +0.16 C/m² for a stretch along (x, y, z) = (1.00, 0.00, 0.00), against −0.13 for one across that. Of the +0.16, 0.00 comes from the electrons with the atoms held, and +0.16 from the atoms' shifts, to which the vibration at 146 cm⁻¹ (56% Ba, 22% Te and 20% O, by kinetic energy) gives +0.10. The harvesting figure e₃₁,f²/ε is up to 0.19 GPa, with the normal along (x, y, z) = (0.00, −0.85, 0.52), where the film's relative permittivity is 15.7.", "In size, the largest longitudinal d is 0.9 pC/N, along (x, y, z) = (0.00, 0.95, 0.32). The largest voltage coefficient g of a plate with electrodes on its faces, which is d over the free crystal's permittivity, both along its normal, is 6.4 mV m/N, along (x, y, z) = (0.00, 0.95, 0.33). The largest shear coefficient of any cut is 1.6 pC/N in size, with the field along a, and the shear in a plane that contains the field. The hydrostatic coefficient, which is the polarisation that an equal pressure on all sides gives, is 0.2 pC/N in size. For a field along the polar axis, in whichever sense gives the larger result, the least of the three principal strain coefficients is −0.4 pC/N. That is no further from zero than its error of 0.8 pC/N, so its sign isn't settled."]}, "run_times": {"this_property": ["r²SCAN DFPT Γ-point phonons, permittivity and Born charges with their ground state (20 atoms, 32 k-points, further k-points of its own for the field's response): 37 s on 16 vCPUs (AMD EPYC).", "r²SCAN single point with Berry-phase polarisation (20 atoms, 5×5×5 k-mesh): 21 s on 4 vCPUs (AMD EPYC).", "r²SCAN single point with Berry-phase polarisation, 4 runs (20 atoms, 5×5×5 k-mesh): 7 to 17 s each on 16 vCPUs (AMD EPYC), summing to 50 s.", "Together these used 25 vCPU-minutes."]}}